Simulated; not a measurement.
{"formula": "LaAg6Sn6", "space_group": "Immm", "property": "Bader charges", "method": {"name": "r²SCAN, with Bader's analysis of the density", "program": "our DFT code", "known_error": "In our tests on over 100 crystals, our DFT code's and VASP's mean charges of an element differed by 0.01 e in the median, and by about 0.3 e at most, in perchlorates, where our DFT code's match a calculation with all the electrons."}, "notes": ["Sites are numbered by element in the order of the structure's list, and are given only where an element's atoms differ by 0.05 e or more.", "A Bader charge is not an oxidation state: in a salt it's usually smaller, and in an alloy it also counts how the atoms share the space.", "Our own script averages the atoms' charges, and gives any maximum of the density on a bond between two like atoms of a non-metal or metalloid to those atoms.", "Electrons between the atoms, as in an electride, count as an atom's unless the density has a maximum there.", "The values leave out spin–orbit coupling.", "The remaining notes are on the crystal's structure and ground state.", "r²SCAN puts grey tin, the reference for Sn, about 0.1 eV per atom too far below white tin, the metal (against the real difference in Mehl et al., arXiv:2010.07168). So a metal's formation energy can be about 0.1 eV too high for each Sn atom, as our fit to measured intermetallics also finds, with a wide scatter. That changes its energy above the hull only where elemental Sn is a competing phase."], "structure": {"cell": {"a": 6.003, "b": 9.527, "c": 10.198}, "sites": [["La", "2a", 0, 0, 0], ["Ag", "4h", 0, 0.2478, 0.5], ["Ag", "8k", 0.25, 0.25, 0.25], ["Sn", "4g", 0, 0.3473, 0], ["Sn", "4i", 0, 0, 0.3342], ["Sn", "4j", 0.5, 0, 0.1625]], "relaxed_in": "r²SCAN", "starting_structure": "a calculated one from the Alexandria database"}, "values": {"mean_charges_e": {"La": 1.4, "Ag": -0.21, "Sn": -0.02}, "charges_of_unlike_sites_e": {"Sn1": -0.05, "Sn2": 0.11, "Sn3": -0.13}, "mean_basin_volumes_Å3": {"La": 24.1, "Ag": 19.6, "Sn": 25.0}}, "ground_state": {"method": "r²SCAN", "program": "our DFT code", "energy_above_hull_meV_per_atom": 74, "magnetic_order": "none"}, "run_times": {"this_property": ["Our DFT code, r²SCAN single point with Bader charges (13 atoms, 320 k-points): 15 s on 16 vCPUs (AMD EPYC)."]}}